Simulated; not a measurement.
{"material": "amorphous SiO₂/largely crystalline HfO₂ with an oxide layer of 75% Nb and 25% Ga", "family": "dipole layers between amorphous silica and largely crystalline hafnia", "design": {"dopant": "Ga", "codopant": "Nb", "share": 75}, "added_cations_1e14_per_cm2": {"Ga": 1.81, "Nb": 5.44}, "method": "Learned potentials made this structure. NEP89 quenched the two films, and PET-MAD relaxed them, and then, with every mass set to 25 u, melted the middle of the stack at 5000 K, held it at 3200 K for 4.5 ps, cooled it to 1400 K in 9 ps and then to 100 K, and relaxed it. r²SCAN at 500 eV (PAW, Γ point, dipole correction) then relaxed it for up to 12 steps, towards 0.12 eV/Å. Atoms tagged 0 stayed where the potentials put them, and those tagged 2 moved as one body. The undoped stacks' and crystalline oxides' values were calculated beforehand in the DFT code, with the same PAW files. A threshold shift is the vacuum step of a blank, which is the same stack with a layer of HfO₂, less this stack's.", "check_against_measurements": "This method missed its check: for six elements, differences between mean shifts were 0.32 V off, where 0.25 was allowed and predicting no change gives 0.44. That supports a large change's direction, and not its size. The other quantities are unchecked. No measured shift was compared for Ga. No measured shift was compared for Nb.", "limits": "There is no silicon channel, gate metal or fixed charge, and the layer was put at the interface by hand. The potentials have no explicit long-range electrostatics. PET-MAD's energies favour large dipoles more than r²SCAN's do, so it probably exaggerates differences between layers. The slab's free faces can set its gap. The melt's height is fixed by an assumed volume for each oxide, which the added thickness mostly repeats.", "note": "This is one small glass. Its step scatters from glass to glass by 0.6 to 1.2 V, depending on the layer, so only the mean of many is a prediction. A state's shares are as the DFT code divides it among the atoms, and another division would give other shares.", "zero_of_the_shifts": "The blank only adds HfO₂ to HfO₂, which should shift nothing, yet its vacuum step lies 0.26 ± 0.05 V from that of the stack with no layer, for an unknown cause. So the zero of these shifts is unsure by about that much, and those from the blank were mostly more negative than the measured ones. This layer's mean shift is negative from the blank and positive from the stack with no layer, so the calculation doesn't show which way it moves a threshold.", "threshold_shift_of_all_cells_V": {"mean": -0.053, "standard_error": 0.064, "cells": 125, "mean_from_the_stack_with_no_layer": 0.201}, "r2SCAN": {"vacuum_step_hafnia_less_silica_eV": -2.875, "slab_gap_eV": 2.686, "highest_filled_state_shares": {"Si": 0.03, "O": 0.96, "Hf": 0.0, "Nb": 0.01, "Ga": 0.01}, "lowest_empty_state_shares": {"Si": 0.0, "O": 0.32, "Hf": 0.07, "Nb": 0.6, "Ga": 0.02}, "threshold_shift_V": 0.571, "largest_force_left_eV_per_angstrom": 0.443, "dopants": {"Ga": {"effective_coordination_number": 4.38, "oxygen_bond_angstrom": 1.864, "share_of_its_oxygens_on_Si": 0.33, "share_of_its_oxygens_on_Hf": 0.44}, "Nb": {"effective_coordination_number": 4.87, "oxygen_bond_angstrom": 1.929, "share_of_its_oxygens_on_Si": 0.35, "share_of_its_oxygens_on_Hf": 0.42}}, "Si_O_Si_bridges": 40, "oxygens_on_one_Si": 16, "O_O_bonds": 0}, "structure_from_the_learned_potentials": {"cell_angstrom": [10.5, 10.5, 30.0], "elements": "Si O Si Si Si O O Si O O Si O O O O O Si O Si O O O O Si O Si Si O O O O Si O O O Si Si Si O O O Si Si Si Si O Si O O O O O O Si O O Si O O O O O O O O O Si O O Si O O Hf Hf O O O O Hf O Hf O O O O O O O Hf O O O O Hf Hf O O O Hf Hf O O Hf Hf O O O Hf O O O O O O O Hf Hf O Hf O O O O O O O O Hf O Hf O Hf Hf O O Hf O Hf O Hf O Hf Hf O O O O O O Nb O Nb O Ga O O O O Nb O Nb O O Nb Nb O O Ga O O", "tags": "00010100000110000111010101100011010000111011011010101100001101001110101121222121112211121121222212212221221122112221221111221112121121122122111111111111111111111111111111", "positions_angstrom": [[4.517, 4.554, 6.484], [3.075, 4.313, 7.178], [4.161, 9.939, 6.501], [8.477, 7.203, 12.363], [8.043, 7.101, 6.567], [4.566, 0.53, 10.493], [4.951, 3.144, 5.828], [3.866, 0.668, 8.982], [1.1, 3.578, 8.844], [8.564, 9.489, 8.933], [5.426, 1.963, 6.845], [7.289, 0.179, 10.847], [8.85, 2.875, 13.296], [9.339, 2.092, 8.572], [1.422, 2.11, 6.737], [8.844, 5.83, 5.97], [1.598, 0.598, 7.318], [2.337, 0.916, 15.547], [1.35, 1.658, 14.511], [8.536, 8.296, 11.176], [9.036, 8.365, 6.629], [3.419, 7.605, 11.122], [6.899, 2.22, 7.41], [6.18, 1.137, 14.455], [2.257, 0.732, 8.796], [5.022, 7.279, 11.163], [8.607, 9.779, 10.517], [7.51, 6.721, 8.065], [4.508, 1.939, 8.199], [8.569, 0.456, 6.676], [5.201, 6.421, 12.55], [0.461, 10.31, 12.268], [5.689, 4.797, 7.591], [3.115, 4.204, 12.092], [2.621, 10.382, 6.282], [6.006, 6.187, 8.363], [9.541, 4.578, 6.686], [8.461, 1.982, 7.191], [5.651, 8.771, 11.36], [5.625, 6.39, 9.944], [9.973, 0.062, 11.001], [9.264, 9.726, 7.465], [2.616, 8.117, 12.435], [5.535, 3.684, 15.806], [1.624, 3.633, 7.291], [3.281, 9.304, 16.878], [8.973, 2.313, 14.749], [5.227, 0.574, 6.03], [8.201, 5.678, 11.967], [0.638, 4.596, 6.427], [9.997, 9.846, 13.471], [5.017, 7.252, 7.643], [4.277, 2.995, 16.572], [5.795, 10.396, 11.42], [9.304, 4.631, 8.32], [4.519, 5.859, 5.493], [5.155, 7.275, 6.016], [0.322, 10.137, 7.51], [5.877, 0.513, 12.975], [1.276, 1.051, 12.974], [6.736, 7.377, 5.632], [2.714, 2.071, 18.594], [4.384, 8.617, 5.595], [4.37, 9.854, 8.141], [5.232, 0.522, 15.594], [9.671, 3.383, 10.717], [10.07, 8.452, 14.285], [8.979, 3.137, 6.169], [8.022, 5.62, 18.392], [10.008, 3.449, 9.205], [2.442, 6.818, 13.45], [0.456, 4.909, 12.638], [3.565, 2.897, 22.987], [1.72, 6.299, 20.432], [8.808, 1.486, 22.501], [3.567, 1.524, 24.461], [1.817, 4.014, 22.684], [6.91, 7.846, 20.831], [0.066, 2.9, 22.982], [5.324, 2.571, 18.99], [5.353, 1.154, 20.388], [8.677, 8.169, 19.101], [5.313, 1.486, 22.501], [3.562, 6.784, 24.432], [4.942, 10.455, 18.6], [10.319, 5.402, 20.489], [3.56, 2.639, 20.872], [1.82, 9.271, 22.673], [5.232, 6.457, 20.389], [5.093, 5.041, 15.029], [7.065, 4.345, 24.505], [3.532, 5.254, 20.713], [3.562, 4.342, 24.507], [0.068, 8.154, 22.953], [5.313, 5.492, 24.07], [8.814, 4.012, 22.69], [3.611, 0.017, 20.693], [3.571, 9.58, 24.491], [8.818, 0.23, 24.078], [0.028, 9.189, 19.318], [5.313, 4.012, 22.695], [0.067, 4.345, 24.5], [7.068, 8.151, 22.957], [8.952, 10.207, 16.522], [0.064, 6.784, 24.425], [5.311, 6.739, 22.479], [0.261, 2.632, 20.598], [8.62, 6.583, 20.352], [5.322, 9.269, 22.676], [1.817, 6.744, 22.474], [8.883, 8.691, 15.329], [10.462, 8.749, 17.299], [7.062, 1.526, 24.462], [0.069, 9.582, 24.491], [0.067, 1.526, 24.452], [8.931, 1.429, 20.248], [3.569, 8.152, 22.954], [7.062, 6.785, 24.433], [6.93, 3.914, 19.077], [3.472, 7.797, 20.776], [6.742, 3.909, 16.915], [1.677, 7.51, 18.796], [8.809, 6.741, 22.475], [7.072, 9.581, 24.496], [7.112, 2.581, 20.801], [5.207, 7.831, 18.852], [0.032, 0.155, 20.752], [1.817, 5.492, 24.063], [4.916, 7.78, 15.231], [7.062, 2.898, 22.988], [7.253, 9.698, 17.17], [6.827, 9.077, 18.958], [8.815, 5.492, 24.066], [0.092, 7.84, 20.86], [6.978, 5.302, 20.605], [5.32, 0.23, 24.08], [1.821, 1.488, 22.499], [3.804, 1.051, 16.884], [8.817, 9.269, 22.674], [1.82, 0.23, 24.077], [7.838, 1.076, 15.037], [1.889, 1.17, 20.366], [3.486, 9.059, 19.132], [7.127, 0.129, 20.206], [9.049, 3.515, 15.844], [1.708, 3.232, 14.49], [9.362, 0.322, 18.51], [8.87, 3.093, 18.93], [7.439, 6.071, 15.502], [8.62, 5.193, 16.587], [1.404, 9.032, 11.877], [0.717, 7.002, 16.886], [7.291, 7.662, 13.399], [10.499, 4.038, 19.247], [3.306, 9.11, 13.574], [10.429, 5.39, 17.765], [6.024, 2.751, 14.541], [1.862, 4.532, 19.102], [3.059, 8.319, 15.309], [1.02, 8.384, 15.083], [5.97, 6.618, 14.275], [9.872, 7.294, 13.197], [5.063, 5.018, 18.832], [2.104, 4.792, 13.333], [3.627, 3.776, 19.275], [9.999, 6.298, 15.65], [10.304, 1.418, 15.196], [9.307, 4.263, 12.194], [1.789, 10.17, 18.962], [2.464, 6.685, 16.252]]}, "structure_after_r2SCAN": {"cell_angstrom": [10.5, 10.5, 30.0], "elements": "Si O Si Si Si O O Si O O Si O O O O O Si O Si O O O O Si O Si Si O O O O Si O O O Si Si Si O O O Si Si Si Si O Si O O O O O O Si O O Si O O O O O O O O O Si O O Si O O Hf Hf O O O O Hf O Hf O O O O O O O Hf O O O O Hf Hf O O O Hf Hf O O Hf Hf O O O Hf O O O O O O O Hf Hf O Hf O O O O O O O O Hf O Hf O Hf Hf O O Hf O Hf O Hf O Hf Hf O O O O O O Nb O Nb O Ga O O O O Nb O Nb O O Nb Nb O O Ga O O", "tags": "00010100000110000111010101100011010000111011011010101100001101001110101121222121112211121121222212212221221122112221221111221112121121122122111111111111111111111111111111", "positions_angstrom": [[4.517, 4.554, 6.484], [3.075, 4.313, 7.178], [4.161, 9.939, 6.501], [8.194, 7.062, 12.199], [8.043, 7.101, 6.567], [4.42, 0.497, 10.521], [4.951, 3.144, 5.828], [3.866, 0.668, 8.982], [1.1, 3.578, 8.844], [8.564, 9.489, 8.933], [5.426, 1.963, 6.845], [7.056, 0.112, 10.791], [8.245, 2.802, 13.134], [9.339, 2.092, 8.572], [1.422, 2.11, 6.737], [8.844, 5.83, 5.97], [1.598, 0.598, 7.318], [1.997, 0.709, 15.345], [1.189, 1.606, 14.251], [8.223, 8.29, 11.154], [9.036, 8.365, 6.629], [3.196, 7.552, 10.982], [6.899, 2.22, 7.41], [5.854, 0.999, 14.411], [2.257, 0.732, 8.796], [4.788, 7.188, 11.09], [8.401, 9.756, 10.486], [7.51, 6.721, 8.065], [4.508, 1.939, 8.199], [8.569, 0.456, 6.676], [4.799, 6.247, 12.438], [0.312, 10.285, 12.1], [5.689, 4.797, 7.591], [2.349, 4.307, 11.688], [2.621, 10.382, 6.282], [6.006, 6.187, 8.363], [9.541, 4.578, 6.686], [8.461, 1.982, 7.191], [5.414, 8.666, 11.376], [5.544, 6.355, 9.93], [9.715, 0.087, 10.971], [9.264, 9.726, 7.465], [2.316, 8.053, 12.241], [4.977, 3.503, 15.649], [1.624, 3.633, 7.291], [2.742, 9.059, 16.75], [8.64, 2.206, 14.538], [5.227, 0.574, 6.03], [8.035, 5.582, 11.641], [0.638, 4.596, 6.427], [9.935, 9.834, 13.376], [5.017, 7.252, 7.643], [3.724, 2.804, 16.413], [5.597, 10.282, 11.405], [9.304, 4.631, 8.32], [4.519, 5.859, 5.493], [5.155, 7.275, 6.016], [0.322, 10.137, 7.51], [5.636, 0.317, 12.97], [1.191, 1.005, 12.718], [6.736, 7.377, 5.632], [2.079, 1.738, 18.394], [4.384, 8.617, 5.595], [4.37, 9.854, 8.141], [4.949, 0.38, 15.594], [9.799, 3.381, 10.747], [9.738, 8.421, 14.08], [8.979, 3.137, 6.169], [7.384, 5.31, 18.323], [10.008, 3.449, 9.205], [2.048, 6.788, 13.272], [-0.055, 4.699, 13.112], [2.832, 2.551, 22.81], [1.014, 5.99, 20.243], [8.075, 1.14, 22.325], [2.834, 1.179, 24.284], [1.084, 3.669, 22.508], [6.167, 7.511, 20.656], [-0.667, 2.555, 22.805], [4.649, 2.215, 18.77], [4.672, 0.836, 20.215], [7.975, 7.872, 19.017], [4.58, 1.141, 22.324], [2.829, 6.439, 24.255], [4.353, 10.111, 18.479], [9.62, 5.069, 20.344], [2.856, 2.321, 20.685], [1.087, 8.926, 22.496], [4.501, 6.121, 20.215], [4.576, 4.866, 14.864], [6.332, 4.0, 24.328], [2.805, 4.922, 20.528], [2.828, 3.997, 24.33], [-0.665, 7.809, 22.776], [4.58, 5.147, 23.894], [8.08, 3.666, 22.513], [2.905, -0.29, 20.493], [2.838, 9.235, 24.314], [8.085, -0.115, 23.902], [-0.688, 8.866, 19.154], [4.58, 3.667, 22.518], [-0.666, 4.0, 24.323], [6.335, 7.806, 22.78], [8.194, 9.84, 16.412], [-0.669, 6.439, 24.248], [4.578, 6.394, 22.302], [-0.437, 2.31, 20.426], [7.911, 6.245, 20.184], [4.589, 8.924, 22.499], [1.084, 6.399, 22.298], [8.417, 8.653, 14.937], [9.698, 8.428, 17.14], [6.329, 1.181, 24.286], [-0.664, 9.237, 24.314], [-0.666, 1.18, 24.275], [8.212, 1.096, 20.081], [2.836, 7.807, 22.778], [6.329, 6.44, 24.257], [6.236, 3.612, 18.919], [2.734, 7.471, 20.6], [6.169, 3.702, 16.778], [1.019, 7.203, 18.595], [8.076, 6.396, 22.299], [6.339, 9.236, 24.319], [6.379, 2.256, 20.628], [4.484, 7.493, 18.695], [-0.693, -0.165, 20.581], [1.084, 5.147, 23.887], [4.457, 7.614, 15.062], [6.329, 2.553, 22.811], [6.584, 9.076, 16.963], [6.102, 8.732, 18.83], [8.082, 5.147, 23.889], [-0.579, 7.51, 20.681], [6.249, 4.973, 20.465], [4.587, -0.115, 23.903], [1.088, 1.143, 22.323], [3.374, 0.838, 16.746], [8.084, 8.924, 22.497], [1.087, -0.115, 23.9], [7.521, 0.947, 14.956], [1.179, 0.844, 20.175], [2.789, 8.756, 18.946], [6.443, -0.203, 20.078], [8.536, 3.31, 15.741], [1.841, 3.078, 14.268], [8.603, 0.016, 18.353], [8.176, 2.781, 18.784], [6.878, 5.967, 15.541], [8.054, 4.942, 16.508], [1.156, 8.979, 11.61], [0.147, 6.762, 16.664], [6.971, 7.295, 13.271], [9.795, 3.728, 19.084], [2.88, 9.017, 13.483], [9.767, 5.169, 17.64], [5.561, 2.584, 14.427], [1.153, 4.18, 18.917], [2.593, 8.1, 15.141], [0.541, 8.193, 15.059], [5.555, 6.423, 14.172], [9.592, 7.237, 13.021], [4.367, 4.68, 18.674], [1.743, 4.734, 13.218], [2.919, 3.442, 19.081], [9.402, 6.06, 15.501], [10.116, 1.594, 14.79], [9.008, 4.134, 12.116], [1.068, 9.846, 18.796], [1.914, 6.43, 16.035]]}, "run_times": ["melt and quench of 2 cells with the learned potential PET-MAD, 64 runs (170 atoms): 2,083 to 6,668 s each on 4 vCPUs (AMD EPYC, Intel Xeon).", "r²SCAN relaxation, 128 runs (170 atoms): 102 to 1,479 s each on 16 vCPUs (AMD EPYC, Intel Xeon).", "HSE06 single point, 4 runs (170 atoms): 487 to 857 s each on 16 vCPUs (AMD EPYC, Intel Xeon)."]}